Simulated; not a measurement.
{"formula": "La3AuGa2", "space_group": "P4/mmm", "property": "Mössbauer parameters", "of": {"nucleus": "197Au"}, "method": {"name": "r²SCAN", "program": "dft", "known_error": "Those of linear gold(I) were 11 to 38% too small, and those of square-planar gold(III) up to 1.9 mm/s off, most of all where the measured one is near zero."}, "notes": ["Spin–orbit coupling is left out, which can move the gradients at and beside Au. In our tests it moved some heavy elements' by next to nothing, and Bi's in Bi₂Se₃ by over half.", "The line was fitted to shifts from −1.47 to +2.45 mm/s, so one outside that range may be further off."], "values": {"sites": {"Au": {"isomer_shift_mm_per_s": null, "quadrupole_splitting_mm_per_s": -0.24, "Vzz_1e21_V_per_m2": -2.27, "asymmetry": 0, "Vzz_axis": "along c"}}}, "structure": {"cell": {"a": 3.711, "c": 11.704}, "sites": [["La", "1a", 0, 0, 0], ["La", "2g", 0, 0, 0.3331], ["Au", "1d", 0.5, 0.5, 0.5], ["Ga", "2h", 0.5, 0.5, 0.1698]], "relaxed_in": "r²SCAN", "starting_structure": "a calculated one from the Alexandria database"}, "ground_state": {"method": "r²SCAN", "program": "dft", "energy_above_hull_meV_per_atom": 78, "magnetic_order": "none"}, "notes_on_the_results": {"notes": ["The parameters are for atoms at rest. Velocities are for the γ ray of 77.3 keV. The splitting has the sign of eQVzz, for the ground level's tabulated quadrupole moment Q of +547 mb (Stone, IAEA, INDC(NDS)-0833, 2021).", "At Au the isomer shift comes out as +6.78 mm/s.", "At Au, a coarser mesh of k-points changes the quadrupole splitting by 0.03 mm/s.", "By Löwdin's projections in the DFT code, Au's d orbitals hold 9.61 electrons, and dxy + dx²−y² − (dxz + dyz)/2 − dz² is −0.01, with z along the axis of Vzz. These counts move charge from anions to cations, so they compare only between sites with like neighbours, and to about 0.03 electron. A positive imbalance makes Vzz more positive, but uneven p orbitals, which aren't counted, often outweigh it.", "The isomer shift is against a source in Pt, from the density at the nucleus by a straight line that is fitted to the measured shifts of 12 sites. It misses those by nearly a fifth of their range, so the shift isn't given as a value."]}, "run_times": {"this_property": ["r²SCAN single point with electric field gradients (6 atoms, 2,420 k-points): 48 s on 4 vCPUs (Intel Xeon).", "r²SCAN single point with electric field gradients on a coarser k-mesh as a check (6 atoms, 1,152 k-points): 45 s on 4 vCPUs (Intel Xeon).", "r²SCAN single point (6 atoms, 588 k-points): 16 s on 4 vCPUs (AMD EPYC).", "Together these used 7.3 vCPU-minutes."]}}